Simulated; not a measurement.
{"formula": "MnFeAl12", "space_group": "Amm2", "property": "electric field gradients and quadrupole couplings", "method": {"name": "r²SCAN", "program": "dft", "known_error": "In our tests on 74 crystals, none a known magnet or with a U, 83 quadrupole couplings lay typically 10% from the measured ones, but small ones can be far off, and in four salts with nearly degenerate d orbitals Fe's Mössbauer splittings were mostly 1.6 to 3 times too large."}, "notes": ["The gradients are for atoms at rest. Vzz is the tensor's principal value of largest size. A coupling is the size of eQVzz/h, for the isotope's tabulated quadrupole moment Q (Stone, IAEA, INDC(NDS)-0833, 2021). A site's number counts its element's sites in the structure's order.", "The gradients are those of the magnetic state, whose order, uneven filling of the orbitals or slight distortion can give a site a gradient or an asymmetry that the structure's symmetry forbids. Where it makes a site's atoms differ, the largest is given. An NQR line leaves out the hyperfine field of that order, which would split it.", "The remaining notes are on the crystal's structure and ground state.", "r²SCAN puts the magnetic metals Cr, Fe and Co too low in energy beside many of their compounds, so one that has been made can seem unstable, most of all where that element is among its competing phases.", "r²SCAN can give a metal moments that are too large, or that the real one lacks, and can choose the wrong order."], "caution": "Some of these results are doubtful; see the notes after them.", "structure": {"cell": {"a": 8.72, "b": 7.449, "c": 6.405}, "sites": [["Mn", "2a", 0, 0, 0], ["Fe", "2b", 0.5, 0, 0.0773], ["Al", "4c", 0.1507, 0, 0.6819], ["Al", "4c", 0.3488, 0, 0.3909], ["Al", "4d", 0, 0.1827, 0.3279], ["Al", "4e", 0.5, 0.1828, 0.7484], ["Al", "8f", 0.2513, 0.1752, 0.0359]], "relaxed_in": "r²SCAN", "starting_structure": "a calculated one from the Materials Project"}, "values": {"sites": {"Mn": {"Vzz_1e21_V_per_m2": 1.26, "asymmetry": 0.44, "isotope": "55Mn", "quadrupole_coupling_size_MHz": 10.0, "highest_NQR_line_MHz": 2.91}, "Fe": {"Vzz_1e21_V_per_m2": 1.54, "asymmetry": 0.74}, "Al1": {"Vzz_1e21_V_per_m2": -3.03, "asymmetry": 0.2, "Vzz_axis": "towards a neighbouring Mn", "isotope": "27Al", "quadrupole_coupling_size_MHz": 10.7, "highest_NQR_line_MHz": 3.2}, "Al2": {"Vzz_1e21_V_per_m2": -2.8, "asymmetry": 0.49, "Vzz_axis": "along its bonds to Al and Fe", "isotope": "27Al", "quadrupole_coupling_size_MHz": 9.94, "highest_NQR_line_MHz": 2.86}, "Al3": {"Vzz_1e21_V_per_m2": -3.82, "asymmetry": 0.28, "Vzz_axis": "at 15° to its shortest bond (to Mn)", "isotope": "27Al", "quadrupole_coupling_size_MHz": 13.6, "highest_NQR_line_MHz": 4.01}, "Al4": {"Vzz_1e21_V_per_m2": -3.18, "asymmetry": 0.18, "Vzz_axis": "at 15° to its shortest bond (to Fe)", "isotope": "27Al", "quadrupole_coupling_size_MHz": 11.3, "highest_NQR_line_MHz": 3.36}, "Al5": {"Vzz_1e21_V_per_m2": 2.46, "asymmetry": 0.63, "Vzz_axis": "along c", "isotope": "27Al", "quadrupole_coupling_size_MHz": 8.73, "highest_NQR_line_MHz": 2.46}}}, "ground_state": {"method": "r²SCAN", "program": "dft", "energy_above_hull_meV_per_atom": 8, "magnetic_order": "antiferromagnetic"}, "notes_on_the_results": {"notes": ["By Löwdin's projections, Al1's p orbital along the axis of Vzz holds 0.79 electrons, and the two across it 0.67 each on average; Al3's p orbital along the axis of Vzz holds 0.82 electrons, and the two across it 0.62 each on average; Al4's p orbital along the axis of Vzz holds 0.81 electrons, and the two across it 0.63 each on average. These counts move charge from anions to cations, so they compare only between sites with like neighbours, and to about 0.03 electron. In our tests such counts followed large changes of a gradient, but not always those of about 10%.", "At Mn and Fe, a coarser mesh of k-points may change the gradient by up to a quarter, or by 0.04 × 10²¹ V/m² where it is small."]}, "run_times": {"this_property": ["r²SCAN single point with electric field gradients, 2 runs (28 atoms, spin-polarised): 35 s (144 k-points) and 52 s (240 k-points) on 16 vCPUs (AMD EPYC).", "r²SCAN single point (28 atoms, 240 k-points, spin-polarised): 53 s on 16 vCPUs (AMD EPYC).", "Together these used 37 vCPU-minutes."]}}